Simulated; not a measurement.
{"formula": "Ti2CoPt9", "space_group": "P4/mmm", "property": "orbital make-up of the electronic states", "method": {"name": "r²SCAN, with Löwdin's projections of the states", "program": "our DFT code", "known_error": "In our tests on 61 crystals, our DFT code and VASP agreed within 0.05 eV on a centre and 1 point on a share nine times in ten, but another choice of orbitals often changes a share by 10 to 60% of itself, and typically moves a centre by 0.1 eV, or by 0.3 for an early metal's d and 0.7 for a metal's p."}, "notes": ["Our DFT code projects the states on free atoms' orbitals, made orthogonal by Löwdin's method, and our own script averages over energy, so counts and shares are approximate.", "A shell's centre is the mean energy of the middle 80% of its filled states, over all its element's atoms, and its marks are the means around their 10% and 90% points. Its count includes its share of the bonds, so a formally empty shell has one too.", "Energies are from the Fermi level, and states are counted down to −12 eV, or −17 for Ti 3d. A shell may have gaps between its marks, so its centre is a mean and needn't be a level. Weight in a distant band can pull a mark far out, and the centre too.", "Densities of states are of both spins, and are converged to about 5%, except beside narrow peaks and in dips. Those at the Fermi level are averaged over about 0.1 eV, so beside a steep edge they take in its tail.", "The rest of the states lies in shells that aren't named, such as most elements' outer s, or in no orbital, as between the atoms. Most metals' empty p shells aren't projected on, so their neighbours' counts and shares take in part of that weight.", "These states are calculated without spin–orbit coupling, which would split Pt 5d.", "The remaining notes are on the crystal's structure and ground state.", "r²SCAN can give a metal moments that are too large, or that the real one lacks, and can choose the wrong order."], "caution": "The crystal's structure or ground state is in some doubt; see the notes after the results.", "structure": {"cell": {"a": 3.907, "c": 11.696}, "sites": [["Ti", "2g", 0, 0, 0.3271], ["Co", "1a", 0, 0, 0], ["Pt", "1c", 0.5, 0.5, 0], ["Pt", "2e", 0, 0.5, 0.5], ["Pt", "2h", 0.5, 0.5, 0.3339], ["Pt", "4i", 0, 0.5, 0.1676]], "relaxed_in": "r²SCAN", "starting_structure": "a calculated one from the Alexandria database"}, "values": {"filled_shells": {"Ti 3d": {"electrons_per_atom": 2.8, "centre_eV": -3.11, "lower_mark_eV": -6.2, "upper_mark_eV": -0.7}, "Co 3d": {"electrons_per_atom": 7.5, "centre_eV": -2.91, "lower_mark_eV": -5.2, "upper_mark_eV": -0.7}, "Pt 5d": {"electrons_per_atom": 8.9, "centre_eV": -3.77, "lower_mark_eV": -6.2, "upper_mark_eV": -1.2}}, "states_at_the_fermi_level_per_eV_per_atom": 0.57, "mean_states_per_eV_per_atom_in_ranges_from_the_fermi_level": {"−1.5 to 0 eV": 0.82, "−0.3 to 0 eV": 0.71, "0 to 0.3 eV": 0.41, "0 to 1.5 eV": 0.91}, "shares_at_the_fermi_level_percent": {"Pt 5d": 82, "Ti 3d": 8, "Co 3d": 4, "the rest": 7}, "states_at_the_fermi_level_per_eV_per_atom_of_its_element": {"Ti 3d": 0.27, "Co 3d": 0.27, "Pt 5d": 0.62}}, "ground_state": {"method": "r²SCAN", "program": "our DFT code", "energy_above_hull_meV_per_atom": 0, "magnetic_order": "antiferromagnetic", "kind_of_order_is_decided_in_this_method": false}, "notes_on_the_results": {"notes": ["Within 1.5 eV of the Fermi level the density of states, per eV and atom and averaged over about 0.1 eV, is highest (1.79) at +1.10 eV. Within 1.5 eV of the Fermi level it is lowest (0.18) at +0.50 eV.", "The remaining notes are on the crystal's structure and ground state.", "The magnetic order is undecided, since the states that were compared may fill their orbitals differently.", "In its magnetic order, a distortion shifts atoms by up to 0.02 Å, which is averaged out in the structure that is given."]}, "run_times": {"this_property": ["Our DFT code, r²SCAN single point with density of states (24 atoms, 135 k-points, 918-point k-mesh for the density of states, spin-polarised): 2.0 min on 16 vCPUs (AMD EPYC)."]}}